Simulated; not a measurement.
{"formula": "Ba2CaV2Si4O14", "space_group": "P1", "property": "band gap", "method": {"name": "HSE06, without phonons or spin–orbit coupling", "program": "dft", "known_error": "In our tests on seven magnetic oxides of Ti or V, HSE06's gap was 0.9 to 2.2 eV wider than the measured one."}, "notes": ["The least direct gap is taken within one spin.", "Excitations within a partly filled d shell can absorb light far below this gap.", "Coordinates of k are in the reciprocal axes of the conventional cell.", "The remaining notes are on the crystal's structure and ground state.", "r²SCAN+U can choose the wrong magnetic order, or give one to a crystal that really has none."], "structure": {"cell": {"a": 5.82, "b": 7.223, "c": 8.025, "alpha": 89.93, "beta": 105.9, "gamma": 102.42}, "sites": [["Ba", "1a", 0, 0, 0], ["Ba", "1a", 0.3619, 0.4824, 0.8616], ["Ca", "1a", 0.1858, 0.2658, 0.4064], ["V", "1a", 0.0326, 0.6358, 0.2603], ["V", "1a", 0.2806, 0.8626, 0.5765], ["Si", "1a", 0.5536, 0.7885, 0.2105], ["Si", "1a", 0.6406, 0.2251, 0.2372], ["Si", "1a", 0.7091, 0.2696, 0.6352], ["Si", "1a", 0.7448, 0.7219, 0.6166], ["O", "1a", 0.0336, 0.8132, 0.7016], ["O", "1a", 0.148, 0.9242, 0.3529], ["O", "1a", 0.1647, 0.578, 0.4841], ["O", "1a", 0.2676, 0.6873, 0.1257], ["O", "1a", 0.3864, 0.2895, 0.1834], ["O", "1a", 0.4413, 0.1592, 0.6498], ["O", "1a", 0.5912, 0.8057, 0.7275], ["O", "1a", 0.5966, 0.0074, 0.1516], ["O", "1a", 0.6426, 0.7794, 0.4187], ["O", "1a", 0.6728, 0.4912, 0.6211], ["O", "1a", 0.7202, 0.6886, 0.1242], ["O", "1a", 0.7478, 0.2077, 0.4485], ["O", "1a", 0.8724, 0.3451, 0.1809], ["O", "1a", 0.9452, 0.2565, 0.7848]], "relaxed_in": "r²SCAN+U (U = 1 eV on V)", "starting_structure": "a calculated one from the Alexandria database"}, "values": {"band_gap_eV": 3.35, "gap_type": "indirect", "valence_top_at": "zone-boundary point k = (−0.5, 0.5, 0.5)", "conduction_bottom_at": "zone-boundary point k = (0, 0.5, −0.5)", "least_direct_gap_eV": 3.42, "least_direct_gap_at": "zone-boundary point k = (0, 0.5, 0)", "sizes_of_the_largest_moments_within_atomic_spheres_μB": {"V": 1.44}}, "ground_state": {"method": "r²SCAN+U", "program": "dft", "energy_above_hull_meV_per_atom": 96, "band_gap_eV": 1.87, "magnetic_order": "ferrimagnetic"}, "notes_on_the_results": {"notes": ["Both edges belong to the spin of the positive moments.", "The remaining notes are on the crystal's structure and ground state.", "Its opposed V moments are equal, as in an antiferromagnet, and it counts as ferrimagnetic only because no symmetry relates their sites."]}, "run_times": {"this_property": ["HSE06 single point with band energies (23 atoms, 30 k-points, bands at 7 k-points, spin-polarised): 1.9 min on 16 vCPUs (AMD EPYC)."]}}